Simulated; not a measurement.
{"formula": "Cu2BeGeTe4", "space_group": "I-4", "property": "relaxed structure and formation energy", "method": {"name": "r²SCAN+rVV10", "program": "dft", "known_error": "On compounds with a large volume per atom in our tests, it missed measured formation enthalpies by 0.06 eV per atom and volumes by 1.7% on average."}, "notes": ["A learned potential took the relaxation's first steps, and DFT finished it. No distortion of lower symmetry was looked for, except any that an order of spins or orbitals brings, so the crystal may be unstable against one.", "The values with spin–orbit coupling rest on a further run, with no atom moved. All the others leave it out.", "The hull is built from a list of measured and predicted phases of these elements, in the same method. Most of those were relaxed by a learned potential and then loosely by DFT, which in a few left the potential's cell as it was.", "In our tests the cohesive energies of 22 transition metals missed by 0.4 eV per atom on average, and a compound carries its elements' errors in proportion.", "A label such as Cu1 counts that element's sites, in the structure's order.", "The formation energy is relative to fcc Cu, hcp Be, diamond Ge and trigonal Te.", "Our list of phases has no other structure of this formula, so none was compared.", "r²SCAN+rVV10 puts Cu's and Ag's filled d levels too high, so such a compound's gap is typically 0.6 to 1.1 eV too narrow, and can close.", "With spin–orbit coupling a gap in r²SCAN+rVV10 is usually too narrow, so it needn't be nearer the real one than the gap without."], "caution": "Some of these results are doubtful; see the notes after them.", "structure": {"cell": {"a": 5.9, "c": 11.6}, "sites": [["Cu", "2a", 0, 0, 0], ["Cu", "2c", 0, 0.5, 0.25], ["Be", "2b", 0, 0, 0.5], ["Ge", "2d", 0, 0.5, 0.75], ["Te", "8g", 0.237, 0.2483, 0.3821]], "relaxed_in": "r²SCAN+rVV10", "before_relaxation": {"source": "a calculated one, made by putting other elements into a structure from the Materials Project or the Crystallography Open Database and relaxing it with the learned potential PET-OMat", "space_group": "I-4", "cell": {"a": 5.954, "c": 11.798}, "sites": [["Cu", "2a", 0, 0, 0], ["Cu", "2c", 0, 0.5, 0.25], ["Be", "2b", 0, 0, 0.5], ["Ge", "2d", 0, 0.5, 0.75], ["Te", "8g", 0.2346, 0.2487, 0.3831]]}}, "values": {"formation_energy_eV_per_atom": -0.189, "energy_above_hull_meV_per_atom": 10, "cohesive_energy_eV_per_atom": 3.47, "band_gap_eV": 0.18, "gap_is_direct": false, "least_direct_gap_eV": 0.49, "density_g_per_cm3": 5.92, "volume_Å3_per_atom": 25.24, "magnetic_order": "none", "formation_energy_with_spin_orbit_eV_per_atom": -0.181, "band_gap_with_spin_orbit_eV": 0.0, "dimensions_of_bonding": 3, "is_polar": false, "nearest_neighbours_Å": {"Be–Te": 2.44, "Cu–Te": 2.55, "Ge–Te": 2.63}, "neighbours": {"Cu1": "4 Te at 2.55 Å [CuTe₄ tetrahedron, angles 107 to 115°]", "Cu2": "4 Te at 2.55 Å [CuTe₄ tetrahedron]", "Be": "4 Te at 2.44 Å [BeTe₄ tetrahedron]", "Ge": "4 Te at 2.63 Å [GeTe₄ tetrahedron]", "Te": "1 Be at 2.44 Å, 2 Cu at 2.55 Å and 1 Ge at 2.63 Å"}, "lowest_mixture_of_other_formulas": [{"formula": "Cu3GeTe4", "space_group": "I-42m", "share_of_atoms": 0.667, "formation_energy_eV_per_atom": -0.117, "structure_is_by_analogy": true}, {"formula": "BeTe", "space_group": "F-43m", "share_of_atoms": 0.25, "formation_energy_eV_per_atom": -0.461, "structure_is_from": "the Materials Project"}, {"formula": "GeTe", "space_group": "R-3m", "share_of_atoms": 0.083, "formation_energy_eV_per_atom": -0.069, "structure_is_from": "Alexandria"}], "energy_above_that_mixture_meV_per_atom": 10}, "notes_on_the_results": {"notes": ["With a gap as narrow as this crystal's, r²SCAN+rVV10 can put the wrong valley lowest, as it does in Ge.", "No moments survive from a start with parallel spins.", "The band gap is indirect, from Γ to the zone-boundary point k = (0.5, 0.5, 0). The least direct gap lies at Γ. Here k is in the reciprocal axes of the conventional cell.", "With spin–orbit coupling any gap is at most 0.03 eV."]}, "run_times": {"relaxation_and_ground_state": ["r²SCAN+rVV10 single point, 4 runs (8 atoms): from 16 s (75 k-points) to 43 s (4×4×4 k-mesh, spin-polarised) on 4 vCPUs (AMD EPYC), summing to 1.9 min.", "r²SCAN+rVV10 relaxation (8 atoms, 5×5×5 k-mesh, 4 steps): 34 s on 16 vCPUs (AMD EPYC).", "r²SCAN+rVV10 single point with band energies (8 atoms, 128 k-points, bands at 97 k-points): 10 s on 16 vCPUs (AMD EPYC).", "r²SCAN+rVV10 single point with band energies (8 atoms, 128 k-points, bands at 8 k-points): 18 s on 4 vCPUs (AMD EPYC).", "r²SCAN+rVV10+SOC single point with band energies (8 atoms, 75 k-points, bands at 8 k-points): 19 s on 16 vCPUs (AMD EPYC).", "Together these used 25 vCPU-minutes."]}}